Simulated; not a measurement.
{"material": "amorphous Sb₄₀P₉Se₅₁", "nominal_atomic_percent": {"P": 9.0, "Sb": 40.0, "Se": 51.0}, "how_its_cells_were_made": "A learned potential (a NEP) cooled 6 melts of about 100 atoms (starting temperature 1200 K) at 0.7 K/ps, under 0.3 GPa, and another, PET-MAD, annealed them. VASP, in r²SCAN+rVV10 without spin, then relaxed each glass's atoms and volume at 0 K. The melts were cooled under a load, which was chosen to bring six trial glasses near their measured densities. So fast a quench leaves more disorder than a real glass has, and the composition may really crystallise or unmix.", "cell": "Number 3 of 6. One cell's values scatter about the glass's.", "atoms_in_the_cell": {"P": 9, "Sb": 39, "Se": 50}, "structure": {"method": "A learned potential's quench, last relaxed in r²SCAN+rVV10 by our DFT code.", "cubic_cell_side_angstrom": 14.262, "positions_angstrom": {"P": [[5.03, 12.92, 0.75], [6.25, 0.85, 3.28], [7.92, 7.41, 2.48], [6.56, 11.94, 2.0], [6.22, 13.0, 3.86], [9.19, 5.93, 3.46], [8.12, 13.23, 1.14], [5.18, 0.78, 1.34], [7.38, 1.04, 1.36]], "Sb": [[12.92, 4.39, 12.77], [11.74, 1.0, 7.85], [1.75, 0.44, 2.6], [10.79, 8.24, 4.19], [13.43, 11.87, 9.22], [8.55, 12.6, 4.92], [10.31, 13.43, 2.66], [5.94, 3.34, 9.88], [13.54, 8.11, 10.27], [11.86, 12.94, 13.18], [3.66, 3.33, 5.05], [10.39, 5.85, 9.76], [12.58, 2.02, 1.87], [10.04, 10.0, 9.17], [3.03, 9.04, 5.62], [2.41, 5.75, 8.01], [0.16, 5.95, 3.34], [7.43, 4.17, 4.89], [6.54, 3.72, 12.73], [7.49, 12.48, 12.92], [7.22, 0.39, 8.11], [12.86, 10.36, 1.91], [3.69, 0.06, 11.89], [7.33, 7.12, 8.08], [2.77, 5.94, 11.86], [11.92, 4.3, 5.5], [0.68, 1.34, 9.59], [3.2, 11.12, 9.41], [5.32, 6.96, 2.94], [2.9, 12.11, 1.95], [8.66, 6.91, 0.07], [0.21, 11.61, 5.55], [3.06, 11.92, 5.38], [5.49, 8.91, 12.53], [6.43, 10.94, 7.11], [9.53, 1.62, 11.62], [1.64, 9.44, 14.01], [8.85, 4.32, 1.43], [1.86, 3.46, 0.48]], "Se": [[11.94, 6.92, 12.16], [13.24, 6.55, 5.62], [8.65, 9.41, 3.15], [8.44, 7.43, 10.47], [6.15, 6.56, 13.67], [0.95, 5.18, 10.14], [12.45, 0.89, 10.38], [0.88, 9.45, 4.14], [7.81, 12.19, 8.94], [1.97, 3.44, 7.07], [8.58, 9.21, 6.94], [4.15, 9.31, 0.48], [1.46, 12.06, 14.01], [5.04, 9.38, 4.03], [3.03, 0.75, 4.81], [4.9, 12.12, 11.2], [1.91, 8.93, 11.52], [5.03, 9.3, 8.63], [10.79, 0.75, 0.08], [2.54, 6.13, 4.07], [9.78, 12.76, 11.58], [13.93, 3.31, 4.1], [12.39, 10.28, 11.15], [0.09, 0.16, 7.36], [1.47, 13.44, 10.83], [5.66, 2.79, 6.59], [3.99, 12.91, 7.6], [4.07, 1.5, 9.71], [3.54, 3.46, 12.77], [8.7, 0.66, 5.97], [10.83, 11.06, 0.38], [5.93, 6.23, 5.39], [11.7, 10.84, 4.17], [6.31, 4.11, 2.41], [0.53, 9.98, 8.05], [0.24, 1.97, 13.5], [11.33, 11.78, 7.68], [11.92, 4.44, 0.94], [9.0, 5.26, 7.44], [9.17, 1.9, 9.0], [0.71, 5.76, 13.79], [4.58, 5.66, 9.58], [10.48, 1.73, 3.47], [12.49, 3.56, 7.92], [13.93, 13.44, 3.47], [7.79, 9.87, 13.26], [11.95, 7.9, 1.89], [9.14, 4.22, 12.08], [11.55, 7.9, 8.33], [6.99, 1.1, 11.94]]}}, "density": {"method": "The volume that VASP's r²SCAN+rVV10 gave after the learned potential's quench.", "known_error": "It was about 4% under the measured density in 32 chalcogenide glasses and films.", "g_per_cm3": 5.14}, "thermal_conductivity": {"method": "Calculated by the harmonic theory of Allen and Feldman, in r²SCAN+rVV10 without spin, by our plane-wave PAW DFT code. That relaxed the cell's atoms again at its volume, to 0.003 eV/Å, and found its force constants by perturbation theory, at 300 eV and Γ. They were interpolated to 4×4×4 wavevectors, with the long-ranged forces of the Born charges. A mode's diffusivity sums its couplings to the others by the heat flux, and we gave that sum's delta function a Gaussian's standard deviation of 0.35 meV, which is four spacings of the lower half of the modes. The modes have Bose–Einstein statistics, and the structure is frozen at every temperature. Anharmonicity, the long free paths of sound waves, any electrons' heat and a film's interfaces are left out.", "known_error": "It usually reads low, and it failed its check on changes. For about 35 chalcogenide glasses and films at room temperature, it gave a median of about 0.75 of the measured value, and 0.6 to 1.15 for eight in ten. Most bulk selenides read about 0.7, as did Ge₂Sb₂Te₅, the best-measured film, while one laboratory's films and two Te-rich glasses mostly read high. It followed the changes among bulk Ge–Ga–Se glasses, but among like tellurides it did worse than assuming none. Other temperatures are unchecked, and many such glasses soften or crystallise below 600 K.", "cautions": ["Some of these results are doubtful; see the notes after them."], "at_300_k_w_per_m_k": 0.197, "along_x_y_and_z_at_300_k_w_per_m_k": [0.214, 0.203, 0.175], "by_temperature_w_per_m_k": {"100 K": 0.177, "150 K": 0.189, "200 K": 0.194, "250 K": 0.196, "300 K": 0.197, "400 K": 0.199, "500 K": 0.199, "600 K": 0.2}, "notes_on_the_results": {"cautions": ["In this cell, some interpolated modes away from Γ are imaginary, and are left out."]}}, "dielectric_response": {"method": "Perturbation theory in r²SCAN+rVV10 by our DFT code, on one shifted k-point, with the ions' part from the harmonic modes at Γ. One soft mode can dominate that part in a cell.", "known_error": "These weren't checked against measurements, and defect levels in a quenched cell's gap can inflate them. In 99 chalcogenide cells the electronic constant was a median 6% above that of a method in VASP, and the static one 9%. In this cell, the program warned that the k-points may be too few for this response.", "electronic_dielectric_constant": 12.4, "static_dielectric_constant": 42.4, "mean_born_charges_e": {"P": -0.44, "Sb": 3.15, "Se": -2.38}}, "run_times": ["r²SCAN+rVV10 relaxation, perturbation theory with a field and Allen–Feldman sums in our DFT code (98 atoms): 981 s on 16 vCPUs (AMD EPYC)."]}